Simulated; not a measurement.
{"formula": "InSiP3", "space_group": "Pnma", "property": "point defect", "of": {"defect": "Ge on P's site", "site": ["P", "8d", 0.0968, 0.0665, 0.5927]}, "method": {"name": "r²SCAN supercell at one k-point, searched from several starting structures in PBEsol, corrected for its size, and set against HSE06's band edges", "program": "VASP 6.6.1, with our DFT code for the band edges and the permittivity, and pydefect 0.10.1 for the correction", "known_error": "Twenty-four acceptors' levels were 0.26 eV from measured ones on average, and mostly too deep; formation energies were 0.5 eV off for Schottky and Frenkel pairs, nearly all in halides, and a like calculation of neutral oxygen vacancies was 0.8 eV off."}, "notes": ["Charges from +1 to −1 were calculated, in a supercell of 80 atoms whose images lie 12.2 Å apart. There, at one mean-value k-point, away from Γ, VASP relaxed nine defect structures with PBEsol, and then, with r²SCAN, the best at each charge that the defect held. A relaxation stops, often at its first step in the second functional, once it is predicted to gain under 4 meV more in the first or 8 meV in the second, and that gain is counted. One that runs out of steps may have up to 50 meV left. The size correction (after Kumagai and Oba) uses a static permittivity of 19 to 27 by axis. Of two sites it is on the one that is lowest at a charge of −1, by 0.19 eV in PBEsol. Its other charges were started only there, and on another site its levels may differ.", "Only the nearest neighbours are listed, so longer bonds may be left out."], "caution": "The crystal's structure or ground state is in some doubt; see the notes after the results.", "structure": {"cell": {"a": 6.124, "b": 10.182, "c": 6.58}, "sites": [["In", "4a", 0, 0, 0], ["Si", "4c", 0.0005, 0.25, 0.4199], ["P", "4c", 0.1296, 0.25, 0.1011], ["P", "8d", 0.0968, 0.0665, 0.5927]], "relaxed_in": "r²SCAN", "starting_structure": "a calculated one from the Alexandria database"}, "values": {"host_band_gap_eV": 0.51, "stable_charges": [0, -1], "transition_levels": [{"charges": "0/-1", "above_valence_band_eV": 0.02, "below_conduction_band_eV": 0.49, "kind": "shallow acceptor"}], "formation_energy_with_fermi_level_at_valence_band_top_eV": {"0": 0.88, "-1": 0.89}, "formation_energy_with_fermi_level_in_mid_gap_eV": 0.64, "growth_for_these_energies": {"favours_the_defect": "most", "chemical_potentials_from_elements_at_0_K_eV": {"Ge": 0.0, "P": -0.11}, "in_equilibrium_with": ["the phases into which the crystal would decompose, in its place", "elemental Ge", "solid SiP₂ from the Materials Project", "solid SiP from the Materials Project"]}}, "ground_state": {"method": "r²SCAN", "program": "our DFT code", "energy_above_hull_meV_per_atom": 19, "magnetic_order": "none"}, "notes_on_the_results": {"notes": ["Aligned by the mean electrostatic potential, HSE06's valence-band top lies 0.19 eV below r²SCAN's, and its conduction-band bottom 0.14 eV above r²SCAN's, whose gap is 0.18 eV with the supercell's settings. Unless it is said below, a deep level stays put while those edges move, so its depth changes by that edge's shift.", "The level (0/−1) is shallow: no deeper state of its hole was found by a search that began in PBEsol, and a hydrogen-like model with a calculated band mass of 0.63 free-electron masses binds it by roughly 0.016 eV.", "At a charge of −1, it has 1 P at 2.32 Å, 1 Si at 2.37 Å and 2 In at 2.61 to 2.71 Å, where P had 1 P at 2.17 Å, 1 Si at 2.26 Å and 2 In at 2.63 to 2.83 Å.", "These energies put the crystal 19 meV per atom above its competing phases of other formulas, which is within the functional's error, so it is taken as level with them, which narrows the chemical potentials' range or fixes them.", "The remaining notes are on the crystal's structure and ground state.", "In r²SCAN, a gap as narrow as this crystal's is often half the real one, or less."]}, "run_times": {"this_property": ["Our DFT code, r²SCAN single point (20 atoms, 24 k-points): 14 s on 4 vCPUs (Intel Xeon).", "Our DFT code, HSE06 single point with band energies, 3 runs (20 atoms, 54 k-points): from 1.9 min (bands at 2 k-points) to 6.5 min (bands at 14 k-points) on 32 vCPUs (Intel Xeon), summing to 13 min.", "Our DFT code, r²SCAN single point with band energies (20 atoms, 75 k-points, bands at 4 k-points): 19 s on 4 vCPUs (Intel Xeon).", "Our DFT code, r²SCAN DFPT Γ-point phonons, permittivity and Born charges with their ground state (20 atoms, 90 k-points, 360-point k-mesh for the density and further k-points of its own for the field's response): 3.6 min on 16 vCPUs (Intel Xeon).", "pydefect, finite-size charge corrections, 8 runs: 2 to 3 s each on 4 vCPUs (AMD EPYC), summing to 17 s.", "Its runs, timed or not, include those on the perfect crystal, and any on an element, but not those behind its hull of competing phases."]}}